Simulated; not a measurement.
{"formula": "CaCoP2O7", "space_group": "P-1", "property": "band gap", "method": {"name": "HSE06, without phonons or spin–orbit coupling", "program": "dft", "known_error": "In our tests on 44 magnetic insulators of 3d metals, HSE06 missed the measured gap, mostly an edge of absorption, by 0.7 eV on average, and was usually too wide."}, "notes": ["Whether the gap is direct is judged in the zone of the magnetic cell, which is twice as large as the crystal's primitive cell and folds its bands.", "Excitations within a partly filled d shell can absorb light far below this gap.", "The remaining notes are on the crystal's structure and ground state.", "A crystal with this formula and space group has been made, but this one began from another, predicted structure, and needn't have the same arrangement of atoms.", "r²SCAN+U can choose the wrong magnetic order, or give one to a crystal that really has none."], "structure": {"cell": {"a": 6.565, "b": 6.462, "c": 6.544, "alpha": 83.16, "beta": 65.98, "gamma": 87.56}, "sites": [["Ca", "2i", 0.1914, 0.3694, 0.2634], ["Co", "2i", 0.225, 0.8505, 0.9001], ["P", "2i", 0.2544, 0.3585, 0.7666], ["P", "2i", 0.3252, 0.8729, 0.3617], ["O", "2i", 0.1326, 0.1777, 0.9474], ["O", "2i", 0.1383, 0.4383, 0.6179], ["O", "2i", 0.1509, 0.8786, 0.6008], ["O", "2i", 0.2565, 0.7643, 0.2071], ["O", "2i", 0.3025, 0.5268, 0.8869], ["O", "2i", 0.4328, 0.0857, 0.2514], ["O", "2i", 0.482, 0.27, 0.6009]], "relaxed_in": "r²SCAN+U (U = 2.3 eV on Co)", "starting_structure": "a calculated one from the Open Quantum Materials Database"}, "values": {"band_gap_eV": 4.96, "gap_type": "direct", "least_direct_gap_eV": 4.96, "sizes_of_the_largest_moments_within_atomic_spheres_μB": {"Co": 2.67}}, "ground_state": {"method": "r²SCAN+U", "program": "dft", "energy_above_hull_meV_per_atom": 5, "band_gap_eV": 3.79, "magnetic_order": "antiferromagnetic"}, "notes_on_the_results": {"notes": ["The remaining notes are on the crystal's structure and ground state.", "The crystal lies 5 meV per atom above another structure of this formula, one built by analogy with a form of CaCuP₂O₇, in space group P2_1/c."]}, "run_times": {"this_property": ["HSE06 single point with band energies (44 atoms, 12 k-points, bands at 6 k-points, spin-polarised): 1.7 min on 16 vCPUs (AMD EPYC)."]}}